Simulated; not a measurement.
{"formula": "BaSe", "space_group": "Fm-3m", "property": "a first look at the mean thermal expansion and, from orthorhombic up, each axis's", "method": {"name": "quasi-harmonic phonons in a learned potential, starting from the crystal as relaxed in r²SCAN+rVV10", "program": "the learned potential PET-OMAD", "settings": {"potential": "PET-OMAD"}, "run_in": "PET-OMAD", "by_quantity": ["bulk modulus: PET-OMAD, Reuss's bound at 300 K, on a structure that the potential relaxed and DFT didn't", "Grüneisen parameter, linear thermal expansion: PET-OMAD, quasi-harmonic to first order, on a structure that the potential relaxed and DFT didn't, at 300 K", "heat capacity: PET-OMAD, quasi-harmonic to first order, at constant pressure, on a structure that the potential relaxed and DFT didn't, at 300 K", "mean linear thermal expansion: PET-OMAD, quasi-harmonic to first order, on a structure that the potential relaxed and DFT didn't"], "in_general": "The potential, not DFT, relaxes the crystal, whose phonons are calculated with it pulled and pushed. Grüneisen's relation gives the expansion, at the volume of 0 K. A potential's phonons can change erratically with strain. Which axis expands most is often wrong. The potential gives the forces and stresses. Our own scripts relax the crystal and take its compliance and force constants by finite differences, phonopy interpolates those, and the scripts sum over the modes.", "caveats": ["This first-order formula was chosen here over the full quasi-harmonic one because it matched measured expansions better, and this crystal may have been among those compared."]}, "structure": {"cell": {"a": 6.608}, "sites": [["Ba", "4a", 0, 0, 0], ["Se", "4b", 0.5, 0.5, 0.5]], "relaxed_in": "r²SCAN+rVV10", "starting_structure": "a measured one from the Crystallography Open Database"}, "values": {"mean_linear_thermal_expansion_at_300_K_by_a_learned_potential_in_10⁻⁶/K": 15.1, "mean_linear_thermal_expansion_from_300_to_1000_K_by_a_learned_potential_in_10⁻⁶/K": 15.3, "mean_Grüneisen_parameter_at_300_K_by_a_learned_potential": 1.48, "thermal_pressure_coefficient_at_300_K_by_a_learned_potential_in_MPa/K": 1.7, "Reuss_bulk_modulus_at_300_K_by_a_learned_potential_in_GPa": "36.0 (and 38.2 at 0 K without vibrations)", "heat_capacity_at_constant_pressure_at_300_K_by_a_learned_potential_in_J/(K·mol_of_atoms)": 25.0, "thermal_expansion_along_a_at_300_K_by_a_learned_potential_in_10⁻⁶/K": 15.1, "thermal_expansion_along_b_at_300_K_by_a_learned_potential_in_10⁻⁶/K": 15.1, "thermal_expansion_along_c_at_300_K_by_a_learned_potential_in_10⁻⁶/K": 15.1}, "notes_on_the_results": {"notes": ["Thermal expansion, quasi-harmonic to first order, in the learned potential PET-OMAD, which learned PBEsol. The potential itself relaxed the crystal, to 35.30 Å³ per atom, and every value here is for that structure, which DFT didn't relax. The phonons are on a dense mesh, with the crystal pulled and pushed a little. It leaves out electrons, spins, defects, melting and other changes of phase, and any anharmonicity beyond the modes' shift with strain.", "At 300 K the mean linear coefficient is 15.1 × 10⁻⁶/K. The mean coefficient is 12.9 at 100 K, 14.7 at 200 K, 15.2 at 400 K, 15.3 at 500 K, 15.3 at 700 K and 15.4 at 1000 K, and averages 15.3 from 300 to 1000 K. The modes and the stiffness are kept as at 0 K, so a real crystal's coefficient usually rises further when hot.", "At 300 K the coefficient is the mean Grüneisen parameter, 1.48, times the heat capacity, 1.15 J/(K cm³), over three times the bulk modulus, 37.6 GPa by Reuss's bound, all at the volume that zero-point motion gives at 0 K. The first two multiply to the thermal pressure coefficient, by which the pressure rises at fixed volume: 1.70 MPa/K.", "The lowest third of the modes, at 58 cm⁻¹ on average and with 76% of their kinetic energy on Ba, have a Grüneisen parameter of 0.77, and add 2.7 × 10⁻⁶/K to the mean coefficient. For the middle third (97 cm⁻¹, 56% on Se) those are 1.72 and 5.8, and for the highest (120 cm⁻¹, 70% on Se) 1.97 and 6.6.", "Zero-point motion changes the static crystal's volume by +0.34%, and warming to 300 K by a further +1.08%. That takes the bulk modulus from the static crystal's 38.2 GPa to 36.0. The heat capacity at 300 K is 24.5 J/(K·mol of atoms) at constant volume, and 25.0 at constant pressure."]}, "run_times": {"this_calculation": ["The learned potential PET-OMAD, relaxation (2 atoms): 11 s on 4 vCPUs (AMD EPYC).", "The learned potential PET-OMAD, relaxation, and quasi-harmonic phonons in supercells (2-atom unit cell): 26 s on 4 vCPUs (AMD EPYC).", "Together these used 2.5 vCPU-minutes."]}}